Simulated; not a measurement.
{"formula": "Ba2Sn8Sb", "space_group": "P-1", "property": "orbital make-up of the electronic states", "method": {"name": "r²SCAN, with Löwdin's projections of the states", "program": "our DFT code", "known_error": "In our tests on 61 crystals, our DFT code and VASP agreed within 0.05 eV on a centre and 1 point on a share nine times in ten, but another choice of orbitals often changes a share by 10 to 60% of itself, and typically moves a centre by 0.1 eV, or by 0.3 for an early metal's d and 0.7 for a metal's p."}, "notes": ["Our DFT code projects the states on free atoms' orbitals, made orthogonal by Löwdin's method, and our own script averages over energy, so counts and shares are approximate.", "A shell's centre is the mean energy of the middle 80% of its filled states, over all its element's atoms, and its marks are the means around their 10% and 90% points. Its count includes its share of the bonds, so a formally empty shell has one too.", "Energies are from the Fermi level, and states are counted down to −17 eV. A shell may have gaps between its marks, so its centre is a mean and needn't be a level. Weight in a distant band can pull a mark far out, and the centre too.", "Densities of states are of both spins, and are converged to about 5%, except beside narrow peaks and in dips. Those at the Fermi level are averaged over about 0.1 eV, so beside a steep edge they take in its tail.", "The rest of the states lies in shells that aren't named, such as most elements' outer s, or in no orbital, as between the atoms. Most metals' empty p shells aren't projected on, so their neighbours' counts and shares take in part of that weight.", "The empty d shell of Ba is projected on for the shares, and not for the counts.", "The d shell of Ba is wide enough to take in part of the neighbours' states, so its weight at the Fermi level can be too high.", "These states are calculated without spin–orbit coupling, which would split Ba 5p, Sb 5p and Sn 5p.", "The remaining notes are on the crystal's structure and ground state.", "r²SCAN puts grey tin, the reference for Sn, about 0.1 eV per atom too far below white tin, the metal (against the real difference in Mehl et al., arXiv:2010.07168). So a metal's formation energy can be about 0.1 eV too high for each Sn atom, as our fit to measured intermetallics also finds, with a wide scatter. That changes its energy above the hull only where elemental Sn is a competing phase."], "structure": {"cell": {"a": 6.699, "b": 6.782, "c": 9.092, "alpha": 70.36, "beta": 76.94, "gamma": 61.7}, "sites": [["Ba", "2i", 0.2473, 0.5699, 0.3457], ["Sn", "2i", 0.0133, 0.738, 0.7642], ["Sn", "2i", 0.2815, 0.9751, 0.5058], ["Sn", "2i", 0.3251, 0.2104, 0.7626], ["Sn", "2i", 0.4493, 0.292, 0.0292], ["Sb", "1a", 0, 0, 0]], "relaxed_in": "r²SCAN", "starting_structure": "a calculated one from the Alexandria database"}, "values": {"filled_shells": {"Ba 5p": {"electrons_per_atom": 6.0, "centre_eV": -13.92, "lower_mark_eV": -14.1, "upper_mark_eV": -13.4}, "Sn 5s": {"electrons_per_atom": 1.6, "centre_eV": -6.92, "lower_mark_eV": -9.5, "upper_mark_eV": -2.6}, "Sn 5p": {"electrons_per_atom": 2.7, "centre_eV": -2.72, "lower_mark_eV": -7.8, "upper_mark_eV": -0.6}, "Sb 5s": {"electrons_per_atom": 1.8, "centre_eV": -9.1, "lower_mark_eV": -10.6, "upper_mark_eV": -4.0}, "Sb 5p": {"electrons_per_atom": 3.4, "centre_eV": -2.75, "lower_mark_eV": -6.7, "upper_mark_eV": -0.8}}, "states_at_the_fermi_level_per_eV_per_atom": 0.42, "mean_states_per_eV_per_atom_in_ranges_from_the_fermi_level": {"−1.5 to 0 eV": 0.54, "−0.3 to 0 eV": 0.41, "0 to 0.3 eV": 0.39, "0 to 1.5 eV": 0.47}, "shares_at_the_fermi_level_percent": {"Sn 5p": 59, "Ba 5d": 15, "Sn 5s": 12, "Sb 5p": 9, "Sb 5s": 1, "the rest": 4}, "states_at_the_fermi_level_per_eV_per_atom_of_its_element": {"Ba 5d": 0.35, "Sn 5s": 0.072, "Sn 5p": 0.34, "Sb 5s": 0.038, "Sb 5p": 0.44}}, "ground_state": {"method": "r²SCAN", "program": "our DFT code", "energy_above_hull_meV_per_atom": 123, "magnetic_order": "none"}, "notes_on_the_results": {"notes": ["Within 1.5 eV of the Fermi level the density of states, per eV and atom and averaged over about 0.1 eV, is highest (0.68) at −1.40 eV. Within 1.5 eV of the Fermi level it is lowest (0.37) at +0.25 eV."]}, "run_times": {"this_property": ["Our DFT code, r²SCAN single point with density of states, 2 runs (11 atoms, 144 k-points, 1,056-point k-mesh for the density of states): 78 s to 1.7 min each on 16 vCPUs (AMD EPYC).", "Of these, the runs added for the analysis of the shells (methods run: r²SCAN) used 21 vCPU-minutes.", "Of these, the runs added for the analysis of the Fermi level (methods run: r²SCAN) used 27 vCPU-minutes.", "A calculation may also rest on runs that weren't added for it."]}}